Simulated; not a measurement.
{"fragment": "Cl2", "formula": "Cl2", "face": "Mo(111)", "about": "Part of a network of reactions for the thermal atomic layer deposition of Mo on itself. The slab was cut from the crystal at rev-vdW-DF2's lattice (a = 3.149 Å), and is 9.7 Å thick, with its lowest 50% of atoms held. In rev-vdW-DF2 its surface energy is 8% above that of the lowest face that was tried, (110). In rev-vdW-DF2's tests of this slab with Cl, CO and an adatom, a finer k-mesh than the energies' moved an energy of adsorption by up to 0.03 eV (1.5%), a wider cell (where the site was the same) by 0.010 eV (0.6%), and more held layers by 0.06 eV (3.7%), where the percentages are of those energies' mean size.", "method": "Plane-wave PAW DFT. rev-vdW-DF2 made the structures and vibrations, from starts that learned potentials proposed, and r²SCAN+rVV10, optB88-vdW and RPBE are single points on those structures. optB88-vdW is close kin to rev-vdW-DF2, so their agreement shows little, and RPBE has no dispersion, so it binds large fragments too weakly. A star marks what is adsorbed. Each fragment is alone in its cell on a clean face, where a film that grows is crowded and rough. Energies are electronic, with no zero-point energy unless they say so. The slab is Mo84, with its lowest 42 atoms held, in a cell of 1.20 nm² by 25 Å, with a dipole correction. Its k-mesh is 2×2 shifted for structures and 3×3 shifted for energies, which are extrapolated from a Gaussian smearing of 0.2 eV. Each energy had a search for lower electronic states. rev-vdW-DF2's also tested for a magnet, and the other methods have spin only where it found one. Free molecules and solids were relaxed in rev-vdW-DF2 too, in cells and meshes of their own, and each method has one cutoff for them and the slab. Atoms count as bonded within 1.22 times the sum of their covalent radii plus 0.1 Å, and hollows of different stacking aren't told apart. Wavenumbers are with the slab held still, so by the reduced mass the stretch of a bond to one of its atoms is too low, by up to about half where that atom is much the lighter.", "search": "The learned potential PET-MAD relaxed 40 starts, which were made by docking it at random sites. Another learned potential relaxed 48 more starts. DFT relaxed 2 of the proposed structures.", "known_errors": ["Against 9 binding energies of H, O and small molecules on Ru, Rh and Ir, derived from measurements, the mean absolute error was 0.33 eV (29% of the mean size) in rev-vdW-DF2, 0.49 (43%) in r²SCAN+rVV10, 0.33 (29%) in optB88-vdW and 0.29 (25%) in RPBE. In rev-vdW-DF2, all of them were too strong. RPBE's error is mostly that of NH₃ and two alkanes, which it binds too weakly or not at all. In rev-vdW-DF2, 7 differences between them of over 0.2 eV (0.61 on average) were 25% off, and 100% had the right sign. So rev-vdW-DF2 missed our pass mark (0.2 eV and 25%, with differences under 50% off and 85% right in sign). Trends between faces are barely tested. No measured case had a halogen, a precursor or a large ligand, or was on Mo or a compound.", "A random 75 early fragments were searched again, about three times as hard and from another seed. In rev-vdW-DF2 that found a state over 0.1 eV lower (3% of a mean formation energy) in 6 of them, by at most 0.8 eV. The larger ones among them had had about 50 to 65 starts on PET-MAD, where later ones have 112."], "first_starts_that_became_something_else_on_PET-MAD": {"2 Cl*": 40}, "outcome": "No minimum was found in which it stays whole. In rev-vdW-DF2 the lowest of its starts relaxed to 2 Cl*.", "run_times": ["a search for a fragment's poses with the learned potential PET-MAD (86 atoms): 92 s on 16 vCPUs (AMD EPYC).", "relaxations with a learned potential, and not DFT (86 atoms): 6 s on one shared H100.", "rev-vdW-DF2 relaxation of a slab, 3 runs (84 to 86 atoms): 71 to 197 s each on 16 vCPUs (AMD EPYC, Intel Xeon).", "rev-vdW-DF2 single point on a slab, with a search for lower electronic states, 2 runs (84 atoms): 55 to 929 s each on 16 vCPUs (AMD EPYC, Intel Xeon).", "r²SCAN+rVV10 single point on a slab, with a search for lower electronic states (84 atoms): 183 s on 16 vCPUs (AMD EPYC).", "optB88-vdW single point on a slab, with a search for lower electronic states (84 atoms): 81 s on 16 vCPUs (Intel Xeon).", "RPBE single point on a slab, with a search for lower electronic states (84 atoms): 168 s on 16 vCPUs (Intel Xeon)."]}